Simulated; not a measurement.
{"formula": "Ba2Pt3AgSb4", "space_group": "P-4m2", "property": "Mössbauer parameters", "of": {"nucleus": "121Sb"}, "method": {"name": "r²SCAN+rVV10", "program": "dft", "known_error": "In our tests its isomer shifts missed 16 measured ones by 0.5 mm/s on average, and its quadrupole couplings missed 83 measured ones of various elements, three of them Sb's, by 10% in the median."}, "notes": ["The parameters are for atoms at rest. Velocities are for the γ ray of 37.13 keV. The coupling is eQVzz, for the ground level's tabulated quadrupole moment Q of −543 mb (Stone, IAEA, INDC(NDS)-0833, 2021). A site's number counts its element's sites in the structure's order.", "The isomer shift is against InSb, from the density at the nucleus by a straight line that is fitted to the measured shifts of 16 sites. In our tests that line put InSb itself at +0.47 mm/s, and not at zero. How well it ranks similar crystals hasn't been tested.", "Spin–orbit coupling is left out, which can move the gradients at and beside Pt and Sb. In our tests it moved some heavy elements' by next to nothing, and Bi's in Bi₂Se₃ by over half."], "structure": {"cell": {"a": 4.777, "c": 10.73}, "sites": [["Ba", "2g", 0, 0.5, 0.2457], ["Pt", "1a", 0, 0, 0], ["Pt", "2g", 0, 0.5, 0.6165], ["Ag", "1b", 0.5, 0.5, 0], ["Sb", "1c", 0.5, 0.5, 0.5], ["Sb", "1d", 0, 0, 0.5], ["Sb", "2g", 0, 0.5, 0.8674]], "relaxed_in": "r²SCAN+rVV10", "starting_structure": "a calculated one from the Alexandria database"}, "values": {"sites": {"Sb1": {"isomer_shift_mm_per_s": -0.33, "quadrupole_coupling_mm_per_s": 7.24, "Vzz_1e21_V_per_m2": -16.5, "asymmetry": 0, "Vzz_axis": "along c"}, "Sb2": {"isomer_shift_mm_per_s": -0.35, "quadrupole_coupling_mm_per_s": 7.09, "Vzz_1e21_V_per_m2": -16.2, "asymmetry": 0, "Vzz_axis": "along c"}, "Sb3": {"isomer_shift_mm_per_s": 0.94, "quadrupole_coupling_mm_per_s": 3.12, "Vzz_1e21_V_per_m2": -7.11, "asymmetry": 0.27, "Vzz_axis": "at right angles to c"}}, "mean_isomer_shift_mm_per_s": 0.3}, "ground_state": {"method": "r²SCAN+rVV10", "program": "dft", "energy_above_hull_meV_per_atom": 16, "magnetic_order": "none"}, "notes_on_the_results": {"notes": ["By Löwdin's projections, Sb1's valence shell holds 1.63 s and 3.30 p electrons, of which the p orbital along the axis of Vzz holds 1.22 electrons, and the two across it 1.04 each on average; Sb2's valence shell holds 1.63 s and 3.30 p electrons, of which the p orbital along the axis of Vzz holds 1.22 electrons, and the two across it 1.04 each on average; Sb3's valence shell holds 1.58 s and 3.63 p electrons, of which the p orbital along the axis of Vzz holds 1.27 electrons, and the two across it 1.18 each on average. These counts move charge from anions to cations, so they compare only between sites with like neighbours, and to about 0.03 electron. In our tests an imbalance of under 0.2 electron followed the gradient poorly. In a few test crystals an s electron was worth about −19 mm/s of shift, and a p electron +1."]}, "run_times": {"this_property": ["r²SCAN+rVV10 single point with electric field gradients, 2 runs (10 atoms): 21 s (768 k-points) and 34 s (1,620 k-points) on 16 vCPUs (AMD EPYC).", "r²SCAN+rVV10 single point (10 atoms, 384 k-points): 54 s on 4 vCPUs (AMD EPYC).", "Together these used 18 vCPU-minutes."]}}